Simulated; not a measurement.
{"formula": "Cd2Ge2As3P", "space_group": "C2", "property": "Pockels effect", "method": {"name": "r²SCAN perturbation theory for χ⁽²⁾, the Raman tensors and the Born charges, and r²SCAN+rVV10 finite displacements for the vibrations at Γ, in a clamped cell at 0 K and at low optical frequency", "program": "The DFT code, with our own scripts for combining those by Veithen, Gonze and Ghosez's formula", "known_error": "The error of these figures isn't known, since our tests against measurement counted no such run."}, "caution": "Some of these results are doubtful; see the notes after them.", "values": {"largest_r_pm_per_V": null, "largest_n3r_pm_per_V": null, "largest_n3r_over_the_permittivity_along_the_field_pm_per_V": null}, "structure": {"cell": {"a": 12.538, "b": 5.921, "c": 5.879, "beta": 117.47}, "sites": [["Cd", "4c", 0.1205, 0, 0.8608], ["Ge", "4c", 0.1236, 0.5125, 0.3781], ["As", "2a", 0, 0.2878, 0], ["As", "4c", 0.2505, 0.2608, 0.7244], ["P", "2b", 0, 0.7225, 0.5]], "relaxed_in": "r²SCAN+rVV10", "starting_structure": "a calculated one from the Open Quantum Materials Database"}, "ground_state": {"method": "r²SCAN+rVV10", "program": "dft", "energy_above_hull_meV_per_atom": 2, "magnetic_order": "none"}, "notes_on_the_results": {"notes": ["This run failed a check, so its figures are only in these notes, as calculated, and aren't given as values. In r²SCAN+rVV10 the least direct gap is only 0.44 eV, which is too small for us to rely on a response of third order.", "The electrons' response keeps r²SCAN's own gap, which is about 0.5 eV on its k-mesh, though a mesh can miss the band edges. The cell is clamped, as above its acoustic resonances, so the part that a piezoelectric strain adds is left out.", "r in pm/V, with its electrons' and its ions' parts in brackets, and x along a, y along b and z normal to both: r₆₁ = −4.04 (−4.74, +0.70), r₁₂ = −3.75 (−4.62, +0.87), r₄₃ = +3.57 (+4.43, −0.85), r₄₁ = +3.36 (+3.62, −0.26), r₃₂ = +3.31 (+4.26, −0.94), r₆₃ = +2.75 (+3.32, −0.57), and the other independent entries are smaller.", "The largest coefficient for any polarisation of the light and direction of the field is 5.82 pm/V, for light polarised at θ = 72° from z and φ = 140° from x, and a field at θ = 79° from z and φ = 149° from x. The clamped permittivity along that field is 15.6.", "Of that coefficient, taken as positive, the electrons give +6.81 pm/V and the ions −0.99. The ions' largest parts come from the vibrations at 361 cm⁻¹ (−0.26 pm/V, with its kinetic energy 79% on P and 20% on Ge), 200 cm⁻¹ (−0.21 pm/V, with 77% on As and 20% on Cd) and 75 cm⁻¹ (+0.17 pm/V, with 46% on Cd, 31% on Ge and 21% on As).", "The electrons' refractive index n at low frequency is 3.600 for light polarised along b; 3.608 at θ = 33° from z and φ = 180° from x; 3.704 at θ = 57° from z and φ = 0° from x (x lies along a, and z is normal to a and b). A field E changes the refractive index n by −n³rE/2.", "The product n³r reaches 277 pm/V, for about the same light and field as r.", "The ratio of n³r to the clamped permittivity along the field reaches 17.8 pm/V, for about the same light and field as r.", "The remaining notes are on the crystal's structure and ground state.", "In r²SCAN+rVV10, a gap as narrow as this crystal's is often half the real one, or less."]}, "run_times": {"this_property": ["r²SCAN DFPT Raman tensors and χ⁽²⁾ with their ground state (8 atoms, 4×4×4 k-mesh, 7×7×7 k-mesh for the density and further k-points of its own for the field's response): 20 min on 16 vCPUs (AMD EPYC).", "r²SCAN+rVV10 finite-difference Γ-point phonons with their ground state (8 atoms, 200 k-points): 9 s on one H100 GPU.", "r²SCAN DFPT permittivity and Born charges with their ground state (8 atoms, 200 k-points, further k-points of its own for the field's response): 14 min on 4 vCPUs (Intel Xeon 6975P-C).", "Together these used 6.3 vCPU-hours and 9 s of an H100."]}}